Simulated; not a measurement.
{"subject": "Diffusion of one O adatom on bare α-Al₂O₃(0001)", "series": ["Adatoms on bare α-Al₂O₃(0001), in which the adatom changes", "O adatoms on bare faces of compounds and semiconductors, in which the substrate changes"], "substrate": "The cell has Al₅₆O₈₄ and one adatom, in 12.58 × 12.58 Å at 120°, and is 22.3 Å high. The slab was cut from the bulk crystal, with 4 Al–O₃–Al layers, of which the lowest is held. Its back is bare. Its lattice constants are r²SCAN+rVV10's. The clean slab was relaxed in each semilocal method, also from one random shake, which found nothing lower by over 0.02 eV.", "method": {"r²SCAN+rVV10": "Plane-wave PAW in the DFT code, with a cutoff of 570 eV (the middle of a smooth one), 2 × 2 k-points centred on Γ, Gaussian smearing of 0.01 eV extrapolated to zero, and a dipole correction. Spin is collinear, with a free moment. Each site and saddle is converged to 0.03 eV/Å on DFT's own forces, and each saddle's DFT curvature along its path is negative or nearly zero, unless a doubt says otherwise. Forces had an SCF tolerance of 1e-6 eV an atom, which is looser than the default. Each energy had the default, and the program's search for lower electronic states.", "rev-vdW-DF2": "Converged in the same way in the same cell, with a cutoff of 510 eV. Its points began at r²SCAN+rVV10's, and it had no search of its own for other sites or paths.", "PBEsol": "Converged in the same way in the same cell, with a cutoff of 510 eV. Its points began at r²SCAN+rVV10's, and it had no search of its own for other sites or paths.", "HSE06+D3(BJ)": "Single points on r²SCAN+rVV10's structures, at 510 eV, with the search for lower electronic states. D3 has its published weights, under which its coefficients can jump along a path, so the barriers are HSE06's without it. Only each route's highest saddle was repeated.", "search": "The learned potential PET-MAD-S v1.6.0, corrected to this case's 24 r²SCAN+rVV10 points, proposed the structures. From 11 unlike places it found 4 sites and traced 9 paths between sites. Exchange with the surface's atoms isn't covered. Every energy here is DFT's, but which sites a saddle joins, and the stability of each point in other directions, rest on that corrected potential. Routes that stop at a minimum beneath the surface weren't sought.", "left_out": "The energies have no zero-point or thermal part, and no spin–orbit coupling. The cell is neutral, and the surface has no defects but those named."}, "known_errors": ["Against 87 measured barriers on flat faces, mostly of metals, r²SCAN+rVV10's median error is 26% (0.08 eV), more often too high than too low, which misses our mark of 20%. Between cases that share an adatom or a substrate and differ by over 0.1 eV, it has the right order in 169 of 186 pairs, with a mean error of 47% of the mean difference. The measurements have errors too, and those of different laboratories sometimes differ severalfold. Only 9 of them aren't on metals (Ge(001), Si(001), TiO2(110), graphene), and there the median error is 31% (0.09 eV), or 26% in PBEsol.", "Against 26 measured adsorption energies of metal atoms, nearly all on metals, r²SCAN+rVV10's median error is 26% (0.53 eV; always guessing the measured median gives 15%), and it binds too strongly in 21. That misses our mark of 10%.", "A harder search from other starts, begun on another potential, was made for 19 random cases of this sort (4 slower ones, on the less symmetric faces above all, had not ended, and may do worse). It changed 1 of 18 barriers by over 0.03 eV (+0.12 eV), and 3 more had a value in only one of the searches. Rearranged structures are only met by chance, and it met one over 0.1 eV below the usual search's lowest in 4 of those cases. In one its lowest site was 0.1 eV (3%) lower.", "Thicker or wider slabs of this sort weren't tried with an adatom."], "meanings": "An adsorption energy is from the clean slab and the free atom, and is negative where the atom binds. A barrier for hopping is the highest saddle on the lowest route that was found from the adatom's lowest site to a copy of it, less that site's energy. A structure counts as rearranged, and not as a site, if an atom of the slab has left its place, or if the adatom lies over 2 Å below where it would touch the slab from above (by covalent radii).", "energies_eV": {"barrier for hopping, in the easiest direction": {"r²SCAN+rVV10": 1.459, "rev-vdW-DF2": 1.338, "PBEsol": 1.372, "HSE06": 1.454}, "adsorption energy": {"r²SCAN+rVV10": -2.034, "rev-vdW-DF2": -2.379, "PBEsol": -2.547, "HSE06+D3(BJ)": -1.777}}, "agreement_between_methods": ["The barrier for hopping spans 0.121 eV among these 4 methods, or 9% of their mean size.", "The adsorption energy spans 0.770 eV among these 4 methods, or 35% of their mean size.", "They agree on the sign of each energy that more than one of them gives."], "rates_per_second": {"about": "At 25, 100, 250 and 400 °C, for crossing one copy of that saddle from the site that its barrier counts from, by transition-state theory with no tunnelling or recrossing. Every method takes r²SCAN+rVV10's prefactors, which treat the adatom alone, on a held slab, as a quantum harmonic oscillator. The prefactors haven't been checked against measurements, and an error of 0.1 eV in a barrier changes a rate 49-fold at 25 °C and 5.6-fold at 400 °C.", "hopping, in the easiest direction": {"prefactor": "1.8e13, 1.6e13, 1.5e13, 1.4e13 (from vibrations of 6.8, 13.7 and 19.6 THz at the site, and 7.8 and 17.1 THz across the saddle)", "r²SCAN+rVV10": "3.9e-12, 3.2e-7, 1.3e-1, 1.7e2", "rev-vdW-DF2": "4.3e-10, 1.4e-5, 1.9e0, 1.4e3", "PBEsol": "1.1e-10, 4.8e-6, 9.1e-1, 7.7e2", "HSE06": "4.7e-12, 3.7e-7, 1.5e-1, 1.9e2", "fastest_over_slowest": "1.1e2, 43, 15, 8.1"}}, "routes_in_r²SCAN+rVV10": {"barrier for hopping, in the easiest direction": "Routes of this height span the whole plane. On the corrected potential one of them has 5 moves, of 1.2, 0.7, 0.6, 1.2 and 3.0 Å, and advances by (3.6, 3.1) Å."}, "sites_and_saddles_in_r²SCAN+rVV10": {"lowest site": {"nearest_neighbours_A": "1 O at 1.53, 1 Al at 1.77", "height_over_the_clean_slab's_outermost_atom_A": 1.29, "most_displaced_atom_of_the_slab": "Al, by 0.38 Å", "adatom's_Bader_charge_e": -0.7, "adatom's_Hirshfeld_moment_muB": 0.0, "highest_filled_and_lowest_empty_level_at_the_sampled_k_points_from_the_vacuum_eV": {"r²SCAN+rVV10": [-6.46, -2.01], "HSE06+D3(BJ)": [-7.38, -1.35]}, "atoms_around_the_adatom_A": "O 0.00 0.00 0.00; O -0.08 0.18 -1.51; Al 0.21 -1.50 -0.93; Al -1.66 0.66 -2.34; O 2.48 0.64 -1.46; O 1.75 -2.01 -1.44; O -1.08 -2.49 -1.42; O -2.72 -0.45 -1.43; Al 1.15 1.20 -2.65; O 0.87 2.64 -1.46; O -1.99 2.17 -1.44; Al -0.70 3.25 -1.29; Al 2.87 -0.90 -2.29; O -1.32 -0.78 -3.58; O 1.50 -0.40 -3.59; O -0.48 1.62 -3.57; Al -2.48 -1.94 -2.56"}, "saddle of the hop": {"energy_over_the_lowest_site_eV": 1.459, "nearest_neighbours_A": "1 O at 1.52, 1 Al at 2.31", "height_over_the_clean_slab's_outermost_atom_A": 1.28, "most_displaced_atom_of_the_slab": "Al, by 0.37 Å", "adatom's_Bader_charge_e": -0.62, "adatom's_Hirshfeld_moment_muB": 0.0, "highest_filled_and_lowest_empty_level_at_the_sampled_k_points_from_the_vacuum_eV": {"r²SCAN+rVV10": [-5.6, -1.93], "HSE06+D3(BJ)": [-6.56, -1.57]}, "adatom's_rough_share_of_the_motion_along_the_path": 0.58, "atoms_around_the_adatom_A": "O 0.00 0.00 0.00; O 0.13 -0.65 -1.36; Al -0.40 2.05 -0.99; O 1.16 1.68 -1.55; O -1.78 1.21 -1.52; Al 0.45 -2.37 -1.12; Al -1.42 -0.29 -2.37; Al 1.40 0.26 -2.69; O 2.73 -0.35 -1.45; O -2.47 -1.42 -1.44; O -0.22 0.63 -3.61; O -0.83 -3.43 -1.39; O 2.01 -2.96 -1.39; O -0.68 3.75 -1.37; O -1.03 -1.76 -3.52; O 1.73 -1.39 -3.55"}}, "clean_surface": {"band_edges_on_a_Γ_centred_3x3_mesh_from_the_vacuum_eV": {"r²SCAN+rVV10": [-6.64, -1.28], "HSE06+D3(BJ)": [-7.36, -1.19]}, "the_same_at_the_k_points_of_the_adatom's_runs,_which_can_miss_the_edges": {"r²SCAN+rVV10": [-6.65, -1.28], "HSE06+D3(BJ)": [-7.36, -1.19]}}, "free_atom": {"moment_muB": {"r²SCAN+rVV10": 2.0, "rev-vdW-DF2": 2.0, "PBEsol": 2.0, "HSE06+D3(BJ)": 2.0}}, "run_times": ["r²SCAN+rVV10 relaxation of a clean slab (140 atoms): 122 s on 16 vCPUs (AMD EPYC).", "search for sites and paths on the learned potential PET-MAD-S v1.6.0 (141 atoms): 701 s on 8 vCPUs (AMD EPYC).", "r²SCAN+rVV10 single points that steer the search in the DFT code, 7 runs (141 atoms): 88 to 291 s each on 16 vCPUs (AMD EPYC).", "search for sites and paths on the learned potential PET-MAD-S v1.6.0, corrected to the DFT points so far, 6 runs (141 atoms): 680 to 4,747 s each on 8 vCPUs (AMD EPYC, Intel Xeon).", "r²SCAN+rVV10 points that settle a minimum, and its search for lower states, in the DFT code (141 atoms): 198 s on 16 vCPUs (AMD EPYC).", "r²SCAN+rVV10 points that settle a saddle, and its search for lower states, in the DFT code, 2 runs (141 atoms): 284 to 483 s each on 16 vCPUs (AMD EPYC).", "r²SCAN+rVV10 single point of a clean slab, with the search for lower states, in the DFT code (140 atoms): 86 s on 16 vCPUs (AMD EPYC).", "r²SCAN+rVV10 states of a free atom in the DFT code (1 atoms): 51 s on 8 vCPUs (AMD EPYC).", "r²SCAN+rVV10 single point of a clean slab, for its band edges, in the DFT code (140 atoms): 7 s on one H200.", "r²SCAN+rVV10 single points for the adatom's vibrations in the DFT code, 2 runs (141 atoms): 169 to 175 s each on 16 vCPUs (AMD EPYC).", "rev-vdW-DF2 relaxation of a clean slab, 2 runs (140 atoms): 38 to 156 s each on 16 vCPUs (AMD EPYC).", "rev-vdW-DF2 single point of a clean slab, with the search for lower states, in the DFT code (140 atoms): 111 s on 16 vCPUs (AMD EPYC).", "rev-vdW-DF2 states of a free atom in the DFT code (1 atoms): 38 s on 8 vCPUs (AMD EPYC).", "rev-vdW-DF2 points that settle a minimum, and its search for lower states, in the DFT code (141 atoms): 154 s on 16 vCPUs (AMD EPYC).", "rev-vdW-DF2 points that settle a saddle, and its search for lower states, in the DFT code (141 atoms): 187 s on 16 vCPUs (AMD EPYC).", "PBEsol relaxation of a clean slab, 2 runs (140 atoms): 20 to 128 s each on 16 vCPUs (AMD EPYC).", "PBEsol single point of a clean slab, with the search for lower states, in the DFT code (140 atoms): 84 s on 16 vCPUs (AMD EPYC).", "PBEsol states of a free atom in the DFT code (1 atoms): 16 s on 8 vCPUs (AMD EPYC).", "PBEsol points that settle a minimum, and its search for lower states, in the DFT code (141 atoms): 165 s on 16 vCPUs (AMD EPYC).", "PBEsol points that settle a saddle, and its search for lower states, in the DFT code (141 atoms): 287 s on 16 vCPUs (AMD EPYC).", "HSE06+D3(BJ) single point of a clean slab, with the search for lower states, in the DFT code (140 atoms): 36 s on one H200.", "HSE06+D3(BJ) states of a free atom in the DFT code (1 atoms): 41 s on 8 vCPUs (AMD EPYC).", "HSE06+D3(BJ) single point of a clean slab, for its band edges, in the DFT code (140 atoms): 9 s on one H200.", "HSE06+D3(BJ) single points, with the search for lower states, in the DFT code (141 atoms): 49 s on one H100."]}